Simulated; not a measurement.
{"material": "amorphous SiO₂/largely crystalline HfO₂ with an oxide layer of W, at 10.9×10¹⁴ cations/cm²", "family": "thinner and thicker dipole layers between amorphous silica and largely crystalline hafnia", "design": {"dopant": "W", "codopant": null, "share": 50, "cations": 12}, "added_cations_1e14_per_cm2": {"W": 10.88}, "method": "Learned potentials made this structure. NEP89 quenched the two films, and PET-MAD relaxed them, and then, with every mass set to 25 u, melted the middle of the stack at 5000 K, held it at 3200 K for 4.5 ps, cooled it to 1400 K in 9 ps and then to 100 K, and relaxed it. r²SCAN at 500 eV (PAW, Γ point, dipole correction) then relaxed it for up to 12 steps, towards 0.12 eV/Å. Atoms tagged 0 stayed where the potentials put them, and those tagged 2 moved as one body. The undoped stacks' and crystalline oxides' values were calculated beforehand in the DFT code, with the same PAW files. A threshold shift is the vacuum step of a blank, which is the same stack with a layer of HfO₂, less this stack's. Each film's order is measured by the strongest Bragg peak of its outermost 12 cations, which is 1 in a perfect crystal. With only that many atoms, even a glass has a sizeable peak by chance. They are mostly atoms that are held during the melt, so either film can be less ordered nearer the layer. A cell counts only if a chain of bonds to oxygen joins the silica to the hafnia. By our own rule, a bond is within 1.25 times the sum of two covalent radii, or 3.1 Å for Ag, Cd, Hg, Tl, Pb, Bi and Po. This test wasn't applied to the blank's cells, or to those of the check against measurements. The blank's layer has as many cations as this one. What HSE06 adds to the blank is taken from a blank with eight.", "check_against_measurements": "At this dose the method failed its check. With La, Al and Y, mean shifts from the blank were 0.37 V off, where predicting no shift gives 0.29, though the three came out in the measured order. From the stack with no layer, which wasn't the check's zero, they were 0.20 V off. The measured values were interpolated or scaled from other doses, and the other elements and quantities are unchecked at this one. No measured shift was compared for W.", "limits": "There is no silicon channel, gate metal or fixed charge, and the layer was put at the interface by hand. The potentials have no explicit long-range electrostatics. PET-MAD's energies favour large dipoles more than r²SCAN's do, so it probably exaggerates differences between layers. The slab's free faces can set its gap. The melt's height is fixed by an assumed volume for each oxide, which the added thickness mostly repeats.", "zero_of_the_shifts": "The blank only adds HfO₂ to HfO₂, which should shift nothing, yet its vacuum step lies 0.41 ± 0.05 V from that of the stack with no layer, for an unknown cause. So the zero of these shifts is unsure by about that much, and those from the blank were mostly more negative than the measured ones. This layer's mean shift is negative from the blank and positive from the stack with no layer, so the calculation doesn't show which way it moves a threshold.", "threshold_shift_of_all_cells_V": {"mean": -0.392, "standard_error": 0.086, "cells": 108, "mean_from_the_stack_with_no_layer": 0.01}, "r2SCAN": {"vacuum_step_hafnia_less_silica_eV": -1.293, "slab_gap_eV": 2.896, "highest_filled_state_shares": {"O": 0.95, "Si": 0.0, "Hf": 0.04, "W": 0.0}, "lowest_empty_state_shares": {"O": 0.38, "Si": 0.01, "Hf": 0.01, "W": 0.6}, "threshold_shift_V": -0.054, "largest_force_left_eV_per_angstrom": 0.098, "dopants": {"W": {"effective_coordination_number": 4.61, "oxygen_bond_angstrom": 1.843, "share_of_its_oxygens_on_Si": 0.17, "share_of_its_oxygens_on_Hf": 0.44}}, "strongest_Bragg_peak_of_the_outermost": {"Hf": 1.0, "Si": 0.46}, "fewest_bonds_to_cut_to_part_the_films": 6, "Si_O_Si_bridges": 44, "oxygens_on_one_Si": 8, "O_O_bonds": 0}, "HSE06_on_that_structure": {"vacuum_step_hafnia_less_silica_eV": -1.4, "slab_gap_eV": 3.948}, "structure_from_the_learned_potentials": {"cell_angstrom": [10.5, 10.5, 33.0], "elements": "O Si Si Si O O O Si O O O O O O O Si O O Si Si O O Si O O Si O O Si O Si O Si O Si O O O Si O O O O O Si Si O O O Si O O O O Si O O Si O O O O O Si O Si O Si Si Si O O O O Hf O O O Hf Hf O Hf O Hf Hf O O Hf O O O O Hf O O O O Hf Hf O O O Hf O O Hf O O O O Hf O Hf Hf O O Hf Hf Hf O O O O O O O O O Hf O O Hf Hf Hf Hf O O O O Hf O O O O O O O O W W O O O W O O W O W O W O W W O O O O O W O W O O W O O O O O O O O W O O O O O O O O", "tags": "000101011001010100111011011100010111100000010000100101010111101011000101121212111112222212121112122222221121222112121211212212111121221211222111111111111111111111111111111111111111111111111111", "positions_angstrom": [[7.743, 0.365, 5.765], [9.655, 6.299, 8.383], [7.18, 1.645, 6.64], [8.311, 6.776, 11.235], [1.966, 5.513, 5.967], [2.773, 3.849, 9.939], [10.245, 7.582, 7.598], [2.416, 9.402, 10.565], [1.643, 0.21, 11.121], [6.762, 8.245, 5.57], [7.498, 1.3, 8.218], [3.927, 9.706, 11.115], [8.402, 5.485, 7.733], [7.222, 10.073, 10.31], [0.429, 5.288, 8.305], [9.301, 9.901, 13.971], [3.124, 0.401, 6.991], [3.268, 7.054, 7.729], [1.2, 7.95, 12.954], [3.475, 3.522, 11.368], [6.753, 6.37, 11.113], [9.973, 4.476, 6.013], [5.17, 6.1, 11.328], [4.595, 6.994, 12.544], [5.882, 6.712, 7.558], [9.948, 5.457, 13.526], [8.596, 8.341, 11.545], [9.706, 0.08, 10.217], [1.796, 0.036, 7.861], [5.55, 1.588, 6.44], [4.544, 6.226, 8.316], [1.644, 8.181, 11.375], [3.195, 3.532, 8.408], [9.187, 6.538, 9.898], [0.914, 2.854, 12.732], [1.104, 1.734, 13.895], [10.349, 3.932, 13.266], [1.057, 1.199, 8.755], [6.973, 10.341, 8.767], [4.412, 6.795, 5.431], [4.245, 4.676, 7.933], [9.366, 8.758, 5.579], [4.045, 2.17, 8.516], [4.718, 4.554, 11.607], [7.913, 9.271, 6.159], [8.308, 4.665, 6.336], [7.144, 5.593, 5.532], [2.264, 9.379, 8.906], [2.321, 3.646, 12.493], [2.872, 6.86, 6.151], [5.365, 10.351, 8.409], [4.536, 6.524, 9.897], [7.734, 9.245, 7.808], [2.545, 8.204, 13.807], [6.051, 6.814, 5.946], [0.339, 2.329, 11.269], [7.751, 3.126, 6.31], [8.582, 9.917, 11.181], [2.142, 8.072, 19.972], [8.4, 9.276, 20.039], [9.345, 5.496, 15.051], [1.903, 3.441, 7.396], [8.805, 5.9, 12.485], [0.908, 4.65, 6.872], [0.709, 6.44, 13.252], [4.152, 7.983, 13.742], [0.64, 10.018, 6.89], [0.274, 8.526, 6.399], [4.538, 0.976, 7.558], [0.524, 1.035, 10.31], [1.712, 7.989, 5.761], [8.781, 0.132, 12.624], [9.012, 7.78, 23.198], [2.257, 5.803, 25.748], [10.444, 2.463, 23.324], [10.23, 2.308, 25.541], [9.658, 3.773, 21.822], [2.258, 9.304, 25.751], [4.926, 2.193, 23.382], [4.81, 5.66, 23.484], [3.939, 1.78, 21.511], [10.376, 5.902, 23.203], [7.456, 1.159, 17.605], [3.724, 9.302, 27.148], [6.388, 0.559, 26.046], [7.503, 2.31, 25.749], [4.975, 5.808, 25.564], [6.388, 7.557, 26.047], [7.759, 4.409, 20.568], [5.018, 0.556, 27.521], [3.748, 7.317, 23.307], [7.834, 4.059, 27.565], [10.128, 9.364, 23.437], [6.213, 4.001, 23.952], [8.423, 2.544, 23.423], [7.5, 9.309, 25.752], [3.641, 9.364, 21.941], [3.723, 2.302, 27.148], [8.98, 2.307, 27.129], [10.272, 7.558, 27.496], [7.832, 0.56, 27.564], [10.229, 5.807, 25.541], [3.722, 5.802, 27.146], [4.975, 9.308, 25.565], [0.955, 7.571, 23.827], [2.374, 0.506, 22.227], [2.575, 7.552, 27.565], [1.679, 5.756, 22.051], [2.576, 4.052, 27.564], [5.019, 7.554, 27.522], [1.144, 0.553, 26.029], [4.554, 7.367, 15.198], [2.272, 7.722, 21.975], [1.143, 4.052, 26.026], [3.548, 0.651, 23.784], [2.575, 0.552, 27.569], [5.916, 5.33, 19.704], [8.98, 5.806, 27.129], [2.702, 3.939, 21.184], [3.721, 3.99, 23.068], [10.274, 4.054, 27.497], [5.849, 0.391, 20.272], [10.271, 0.557, 27.497], [5.019, 4.056, 27.523], [6.576, 9.071, 21.976], [4.976, 2.309, 25.566], [6.091, 0.526, 23.871], [6.302, 2.673, 21.917], [5.047, 9.282, 23.391], [6.209, 7.465, 23.87], [2.258, 2.301, 25.751], [7.461, 7.18, 22.086], [1.143, 7.554, 26.027], [8.979, 9.307, 27.129], [8.598, 7.716, 18.575], [7.502, 5.808, 25.75], [7.178, 6.992, 19.97], [1.05, 9.362, 22.065], [7.833, 7.557, 27.563], [6.388, 4.058, 26.047], [10.228, 9.307, 25.541], [5.968, 2.936, 19.219], [0.797, 0.633, 23.862], [2.717, 1.662, 15.977], [5.037, 6.513, 18.192], [4.708, 1.239, 17.638], [6.583, 5.25, 15.085], [9.633, 6.281, 21.2], [7.608, 0.043, 20.959], [7.239, 10.073, 16.288], [9.303, 3.278, 18.91], [4.07, 5.133, 20.442], [3.208, 0.077, 19.455], [7.862, 5.192, 16.181], [1.029, 4.411, 19.97], [7.063, 4.705, 18.019], [0.878, 1.245, 15.8], [8.093, 3.32, 16.515], [7.613, 2.784, 18.34], [4.194, 1.448, 13.955], [4.62, 0.499, 12.418], [9.765, 0.422, 15.132], [3.915, 7.189, 16.952], [4.361, 1.402, 19.496], [0.7, 10.446, 19.731], [2.672, 6.045, 16.824], [6.243, 0.993, 15.466], [1.139, 10.419, 17.045], [6.251, 0.84, 12.232], [1.459, 9.271, 18.736], [8.474, 9.411, 17.418], [7.642, 3.819, 22.419], [4.838, 3.459, 15.957], [8.27, 5.424, 23.211], [9.809, 4.757, 20.034], [0.029, 8.923, 13.555], [0.715, 4.15, 23.96], [0.083, 8.205, 18.316], [8.094, 1.519, 20.098], [1.418, 2.308, 21.92], [9.513, 5.869, 18.655], [0.238, 2.578, 16.61], [3.243, 2.809, 19.433], [4.554, 1.799, 15.824], [8.8, 0.097, 22.416], [7.95, 9.289, 14.726], [5.906, 9.121, 16.756], [4.818, 9.44, 13.557], [3.068, 8.659, 17.526], [7.806, 6.879, 16.928], [3.97, 1.97, 11.406], [6.082, 5.638, 21.906]]}, "structure_after_r2SCAN": {"cell_angstrom": [10.5, 10.5, 33.0], "elements": "O Si Si Si O O O Si O O O O O O O Si O O Si Si O O Si O O Si O O Si O Si O Si O Si O O O Si O O O O O Si Si O O O Si O O O O Si O O Si O O O O O Si O Si O Si Si Si O O O O Hf O O O Hf Hf O Hf O Hf Hf O O Hf O O O O Hf O O O O Hf Hf O O O Hf O O Hf O O O O Hf O Hf Hf O O Hf Hf Hf O O O O O O O O O Hf O O Hf Hf Hf Hf O O O O Hf O O O O O O O O W W O O O W O O W O W O W O W W O O O O O W O W O O W O O O O O O O O W O O O O O O O O", "tags": "000101011001010100111011011100010111100000010000100101010111101011000101121212111112222212121112122222221121222112121211212212111121221211222111111111111111111111111111111111111111111111111111", "positions_angstrom": [[7.743, 0.365, 5.765], [9.655, 6.299, 8.383], [7.18, 1.645, 6.64], [8.362, 6.781, 11.24], [1.966, 5.513, 5.967], [2.783, 3.882, 9.927], [10.245, 7.582, 7.598], [2.485, 9.426, 10.539], [1.695, 0.22, 11.117], [6.762, 8.245, 5.57], [7.498, 1.3, 8.218], [4.013, 9.758, 11.004], [8.402, 5.485, 7.733], [7.266, 10.042, 10.293], [0.429, 5.288, 8.305], [9.435, 9.934, 13.892], [3.124, 0.401, 6.991], [3.268, 7.054, 7.729], [1.33, 7.962, 12.917], [3.544, 3.545, 11.317], [6.817, 6.346, 11.115], [9.973, 4.476, 6.013], [5.231, 6.11, 11.298], [4.654, 7.032, 12.482], [5.882, 6.712, 7.558], [10.114, 5.479, 13.444], [8.62, 8.344, 11.572], [9.768, 0.017, 10.158], [1.796, 0.036, 7.861], [5.55, 1.588, 6.44], [4.544, 6.226, 8.316], [1.768, 8.191, 11.348], [3.195, 3.532, 8.408], [9.215, 6.568, 9.891], [0.99, 2.863, 12.638], [1.229, 1.696, 13.741], [10.446, 3.933, 13.222], [1.057, 1.199, 8.755], [6.973, 10.341, 8.767], [4.412, 6.795, 5.431], [4.245, 4.676, 7.933], [9.366, 8.758, 5.579], [4.045, 2.17, 8.516], [4.784, 4.567, 11.571], [7.913, 9.271, 6.159], [8.308, 4.665, 6.336], [7.144, 5.593, 5.532], [2.264, 9.379, 8.906], [2.402, 3.643, 12.447], [2.872, 6.86, 6.151], [5.365, 10.351, 8.409], [4.579, 6.546, 9.885], [7.734, 9.245, 7.808], [2.656, 8.248, 13.795], [6.051, 6.814, 5.946], [0.364, 2.336, 11.209], [7.751, 3.126, 6.31], [8.639, 9.903, 11.145], [2.464, 8.223, 19.732], [8.671, 9.45, 19.803], [9.614, 5.613, 14.993], [1.903, 3.441, 7.396], [8.924, 5.905, 12.456], [0.908, 4.65, 6.872], [0.883, 6.43, 13.135], [4.264, 8.047, 13.663], [0.64, 10.018, 6.89], [0.274, 8.526, 6.399], [4.538, 0.976, 7.558], [0.552, 1.011, 10.298], [1.712, 7.989, 5.761], [8.928, 0.17, 12.543], [9.356, 7.937, 22.906], [2.587, 5.972, 25.466], [10.761, 2.623, 23.042], [10.56, 2.477, 25.26], [9.965, 3.911, 21.518], [2.588, 9.473, 25.469], [5.231, 2.357, 23.12], [5.118, 5.802, 23.212], [4.266, 1.945, 21.276], [10.69, 6.067, 22.931], [7.68, 1.297, 17.419], [4.053, 9.471, 26.866], [6.718, 0.728, 25.765], [7.833, 2.48, 25.467], [5.305, 5.978, 25.282], [6.718, 7.726, 25.765], [8.05, 4.546, 20.282], [5.348, 0.725, 27.239], [4.092, 7.478, 23.038], [8.164, 4.228, 27.283], [10.456, 9.53, 23.166], [6.537, 4.177, 23.675], [8.743, 2.708, 23.163], [7.83, 9.478, 25.47], [3.97, 9.523, 21.667], [4.053, 2.471, 26.867], [9.31, 2.477, 26.847], [10.602, 7.727, 27.214], [8.162, 0.729, 27.282], [10.559, 5.976, 25.26], [4.052, 5.972, 26.864], [5.305, 9.477, 25.283], [1.282, 7.729, 23.558], [2.695, 0.662, 21.944], [2.905, 7.721, 27.283], [1.972, 5.918, 21.79], [2.905, 4.222, 27.282], [5.349, 7.723, 27.24], [1.473, 0.722, 25.748], [4.755, 7.437, 15.09], [2.608, 7.88, 21.718], [1.473, 4.222, 25.745], [3.864, 0.8, 23.513], [2.905, 0.721, 27.288], [6.185, 5.502, 19.505], [9.31, 5.976, 26.847], [2.955, 4.132, 20.948], [4.019, 4.146, 22.838], [10.604, 4.223, 27.215], [6.129, 0.562, 20.052], [10.601, 0.726, 27.215], [5.349, 4.225, 27.241], [6.886, 9.239, 21.723], [5.306, 2.478, 25.284], [6.42, 0.7, 23.579], [6.621, 2.837, 21.662], [5.36, 9.446, 23.119], [6.544, 7.633, 23.601], [2.588, 2.47, 25.469], [7.773, 7.353, 21.843], [1.473, 7.723, 25.745], [9.309, 9.476, 26.847], [8.838, 7.865, 18.351], [7.832, 5.977, 25.468], [7.449, 7.156, 19.741], [1.389, 9.504, 21.82], [8.163, 7.726, 27.282], [6.718, 4.227, 25.766], [10.558, 9.476, 25.26], [6.207, 3.077, 19.003], [1.12, 0.799, 23.578], [2.878, 1.79, 15.821], [5.276, 6.693, 18.051], [4.941, 1.417, 17.419], [6.836, 5.381, 14.852], [9.925, 6.429, 20.897], [7.896, 0.217, 20.732], [7.399, 10.224, 16.134], [9.593, 3.417, 18.65], [4.354, 5.327, 20.287], [3.476, 0.258, 19.234], [8.061, 5.351, 16.01], [1.325, 4.608, 19.674], [7.28, 4.848, 17.821], [1.046, 1.334, 15.642], [8.287, 3.463, 16.327], [7.871, 2.933, 18.14], [4.297, 1.521, 13.794], [4.736, 0.549, 12.288], [9.908, 0.458, 15.048], [4.105, 7.309, 16.833], [4.638, 1.584, 19.285], [0.999, 10.61, 19.609], [2.874, 6.148, 16.765], [6.409, 1.13, 15.254], [1.338, 10.536, 16.912], [6.368, 0.906, 12.125], [1.704, 9.444, 18.56], [8.674, 9.537, 17.21], [7.97, 3.973, 22.144], [5.002, 3.609, 15.673], [8.598, 5.576, 22.932], [10.098, 4.924, 19.729], [0.135, 8.909, 13.505], [1.024, 4.309, 23.676], [0.319, 8.377, 18.19], [8.382, 1.693, 19.864], [1.745, 2.472, 21.653], [9.767, 6.003, 18.327], [0.396, 2.687, 16.395], [3.511, 2.984, 19.221], [4.723, 1.944, 15.62], [9.122, 0.261, 22.16], [8.05, 9.354, 14.59], [6.065, 9.302, 16.648], [4.913, 9.504, 13.442], [3.275, 8.82, 17.309], [7.961, 7.036, 16.733], [4.059, 2.003, 11.284], [6.415, 5.796, 21.659]]}, "notes_on_the_results": {"note": "This is one small cell. Its step scatters from cell to cell by 0.6 to 1.2 V, depending on the layer, so only the mean of many is a prediction. A state's shares are as the DFT code divides it among the atoms, and another division would give other shares. In 25 of the 108 cells in the mean, cutting 3 bonds or fewer would part the two films. The other 83 have a mean shift of −0.36 ± 0.10 V."}, "run_times": ["melt and quench of 2 cells with the learned potential PET-MAD, 64 runs (192 atoms): 2,823 to 6,207 s each on 4 vCPUs (AMD EPYC, Intel Xeon).", "r²SCAN relaxation, 128 runs (192 atoms): 179 to 1,510 s each on 16 vCPUs (AMD EPYC, Intel Xeon).", "HSE06 single point, 4 runs (192 atoms): 663 to 1,367 s each on 16 vCPUs (AMD EPYC, Intel Xeon)."]}